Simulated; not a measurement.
{"formula": "Co3Ni12Ga", "space_group": "P4/mmm", "property": "plasma frequency and Fermi velocity", "method": {"name": "r²SCAN", "program": "The DFT code and BoltzTraP2 26.3.1", "known_error": "In our tests on 28 metals, its plasma frequencies missed the measured ones by 13% in the median and were mostly too high, most of all in the magnets Fe and FeSn, at 1.7 and 2.6 times the measured."}, "notes": ["BoltzTraP2 interpolated the bands from 784 irreducible k-points. The sums over the Fermi surface are at 300 K, without spin–orbit coupling. The plasma frequency is Drude's, unscreened. All electrons are taken to have one mean free path λ, which isn't calculated. Correlations that make electrons heavier are left out.", "These are the figures of the magnetic order that is given, and can change much with that order.", "The remaining notes are on the crystal's structure and ground state.", "r²SCAN puts the magnetic metals Cr, Fe and Co too low in energy beside many of their compounds, so one that has been made can seem unstable, most of all where that element is among its competing phases.", "r²SCAN can give a metal moments that are too large, or that the real one lacks, and can choose the wrong order."], "caution": "The crystal's structure or ground state is in some doubt; see the notes after the results.", "values": {"plasma_frequency_eV": 5.28, "rms_fermi_velocity_1e5_m_per_s": 3.71, "resistivity_times_mean_free_path_1e-16_ohm_m2": 8.92, "lowest_plasma_frequency_eV": 4.73, "highest_plasma_frequency_eV": 5.54, "resistivity_times_mean_free_path_along_best_axis_1e-16_ohm_m2": 7.64, "resistivity_times_mean_free_path_along_worst_axis_1e-16_ohm_m2": 13.4, "spin_polarisation_of_current_percent": 56}, "structure": {"cell": {"a": 3.492, "c": 14.092}, "sites": [["Co", "1a", 0, 0, 0], ["Co", "2g", 0, 0, 0.2485], ["Ni", "1c", 0.5, 0.5, 0], ["Ni", "1d", 0.5, 0.5, 0.5], ["Ni", "2h", 0.5, 0.5, 0.2486], ["Ni", "4i", 0, 0.5, 0.1241], ["Ni", "4i", 0, 0.5, 0.3716], ["Ga", "1b", 0, 0, 0.5]], "relaxed_in": "r²SCAN", "starting_structure": "a calculated one from the Alexandria database"}, "ground_state": {"method": "r²SCAN", "program": "dft", "energy_above_hull_meV_per_atom": 21, "magnetic_order": "ferromagnetic", "kind_of_order_is_decided_in_this_method": false}, "notes_on_the_results": {"notes": ["The plasma frequency is 5.54 eV in the ab plane and 4.73 along c, with a root mean square of 5.28.", "The resistivity times λ is 7.64 × 10⁻¹⁶ Ω m² in the ab plane and 13.4 along c, with a harmonic mean of 8.92.", "The mean plasma frequency is 4.66 eV for the majority spin and 2.48 eV for the minority spin, which add in squares. In these sums the two spins have 0.16 and 0.68 states per eV and atom, with root-mean-square velocities of 7.57 and 1.93 × 10⁵ m/s. With one relaxation time, the current's spin polarisation is 56%, in favour of the majority spin.", "The remaining notes are on the crystal's structure and ground state.", "The magnetic order is undecided, since the lowest states are too close to rank with confidence."]}, "run_times": {"this_property": ["r²SCAN single point with band energies, 14 runs (16 atoms, 1,568 k-points, spin-polarised): from 43 s (bands at 63 k-points) to 3.0 min (bands at 196 k-points) on 16 vCPUs, summing to 21 min.", "BoltzTraP2, band interpolation and Boltzmann transport, 4 runs (16 atoms): from 60 s (32 bands, 128 irreducible k-points) to 90 s (32 bands, 784 irreducible k-points) on 4 vCPUs (AMD EPYC), summing to 4.6 min.", "Together these used 5.9 vCPU-hours."]}}